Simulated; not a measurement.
{"formula": "IrPd4Zn5", "space_group": "P4/mmm", "property": "Mössbauer parameters", "of": {"nucleus": "193Ir"}, "method": {"name": "r²SCAN", "program": "dft", "known_error": "These runs use's own PAW data, which differ from the ground state's."}, "notes": ["Spin–orbit coupling is left out, which can move the gradients at and beside Ir. In our tests it moved some heavy elements' by next to nothing, and Bi's in Bi₂Se₃ by over half."], "values": {"sites": {"Ir": {"isomer_shift_mm_per_s": -1.24, "quadrupole_splitting_mm_per_s": 0.64, "Vzz_1e21_V_per_m2": 4.18, "asymmetry": 0, "Vzz_axis": "along c"}}}, "structure": {"cell": {"a": 3.056, "c": 14.793}, "sites": [["Ir", "1a", 0, 0, 0], ["Pd", "2g", 0, 0, 0.2007], ["Pd", "2g", 0, 0, 0.4001], ["Zn", "1d", 0.5, 0.5, 0.5], ["Zn", "2h", 0.5, 0.5, 0.097], ["Zn", "2h", 0.5, 0.5, 0.2992]], "relaxed_in": "r²SCAN", "starting_structure": "a calculated one from the Alexandria database"}, "ground_state": {"method": "r²SCAN", "program": "dft", "energy_above_hull_meV_per_atom": 11, "magnetic_order": "none"}, "notes_on_the_results": {"notes": ["The parameters are for atoms at rest. Velocities are for the γ ray of 73 keV. The splitting has the sign of eQVzz, for the ground level's tabulated quadrupole moment Q of +751 mb (Stone, IAEA, INDC(NDS)-0833, 2021).", "By Löwdin's projections in the DFT code, Ir's d orbitals hold 8.53 electrons, and dxy + dx²−y² − (dxz + dyz)/2 − dz² is −0.07, with z along the axis of Vzz. These counts move charge from anions to cations, so they compare only between sites with like neighbours, and to about 0.03 electron. A positive imbalance makes Vzz more positive, but uneven p orbitals, which aren't counted, often outweigh it.", "The isomer shift is against Ir metal, from the density at the nucleus by a straight line that is fitted to the measured shifts of 7 sites. So few sites make the known error itself unsure, and five of them are complex ions, which we calculated in salts of our own choice."]}, "run_times": {"this_property": ["r²SCAN single point with electric field gradients (10 atoms, 2,888 k-points): 2.0 min on 4 vCPUs (Intel Xeon).", "r²SCAN single point with electric field gradients on a coarser k-mesh as a check (10 atoms, 1,350 k-points): 27 s on 4 vCPUs (Intel Xeon).", "r²SCAN single point (10 atoms, 676 k-points): 39 s on 4 vCPUs (AMD EPYC).", "Together these used 12 vCPU-minutes."]}}